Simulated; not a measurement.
{"material": "amorphous SiO₂/largely crystalline HfO₂ with an oxide layer of 50% Ga and 50% In, at 10.9×10¹⁴ cations/cm²", "family": "thinner and thicker dipole layers between amorphous silica and largely crystalline hafnia", "design": {"dopant": "In", "codopant": "Ga", "share": 50, "cations": 12}, "added_cations_1e14_per_cm2": {"Ga": 5.44, "In": 5.44}, "method": "Learned potentials made this structure. NEP89 quenched the two films, and PET-MAD relaxed them, and then, with every mass set to 25 u, melted the middle of the stack at 5000 K, held it at 3200 K for 4.5 ps, cooled it to 1400 K in 9 ps and then to 100 K, and relaxed it. r²SCAN at 500 eV (PAW, Γ point, dipole correction) then relaxed it for up to 12 steps, towards 0.12 eV/Å. Atoms tagged 0 stayed where the potentials put them, and those tagged 2 moved as one body. The undoped stacks' and crystalline oxides' values were calculated beforehand in the DFT code, with the same PAW files. A threshold shift is the vacuum step of a blank, which is the same stack with a layer of HfO₂, less this stack's. The blank's layer has as many cations as this one. What HSE06 adds to the blank is taken from a blank with eight. No cell was tested for whether bonds still join the silica to the hafnia.", "check_against_measurements": "At this dose the method failed its check. With La, Al and Y, mean shifts from the blank were 0.37 V off, where predicting no shift gives 0.29, though the three came out in the measured order. From the stack with no layer, which wasn't the check's zero, they were 0.20 V off. The measured values were interpolated or scaled from other doses, and the other elements and quantities are unchecked at this one. No measured shift was compared for Ga. No measured shift was compared for In.", "limits": "There is no silicon channel, gate metal or fixed charge, and the layer was put at the interface by hand. The potentials have no explicit long-range electrostatics. PET-MAD's energies favour large dipoles more than r²SCAN's do, so it probably exaggerates differences between layers. The slab's free faces can set its gap. The melt's height is fixed by an assumed volume for each oxide, which the added thickness mostly repeats.", "note": "This is one small glass. Its step scatters from glass to glass by 0.6 to 1.2 V, depending on the layer, so only the mean of many is a prediction. A state's shares are as the DFT code divides it among the atoms, and another division would give other shares.", "zero_of_the_shifts": "The blank only adds HfO₂ to HfO₂, which should shift nothing, yet its vacuum step lies 0.41 ± 0.05 V from that of the stack with no layer, for an unknown cause. So the zero of these shifts is unsure by about that much, and those from the blank were mostly more negative than the measured ones. This layer's mean shift is negative from the blank and positive from the stack with no layer, so the calculation doesn't show which way it moves a threshold.", "threshold_shift_of_all_cells_V": {"mean": -0.045, "standard_error": 0.074, "cells": 126, "mean_from_the_stack_with_no_layer": 0.359}, "r2SCAN": {"vacuum_step_hafnia_less_silica_eV": -1.46, "slab_gap_eV": 3.053, "highest_filled_state_shares": {"O": 0.95, "Si": 0.0, "Hf": 0.05, "In": 0.0, "Ga": 0.0}, "lowest_empty_state_shares": {"O": 0.58, "Si": 0.03, "Hf": 0.03, "In": 0.28, "Ga": 0.09}, "threshold_shift_V": -0.35, "largest_force_left_eV_per_angstrom": 0.072, "dopants": {"Ga": {"effective_coordination_number": 3.99, "oxygen_bond_angstrom": 1.848, "share_of_its_oxygens_on_Si": 0.4, "share_of_its_oxygens_on_Hf": 0.3}, "In": {"effective_coordination_number": 4.72, "oxygen_bond_angstrom": 2.137, "share_of_its_oxygens_on_Si": 0.41, "share_of_its_oxygens_on_Hf": 0.36}}, "Si_O_Si_bridges": 41, "oxygens_on_one_Si": 14, "O_O_bonds": 0}, "structure_from_the_learned_potentials": {"cell_angstrom": [10.5, 10.5, 30.0], "elements": "O Si Si Si O O O Si O O O Si Si O Si O Si Si Si O Si O O Si O O O Si Si O O O O O Si O O Si O O Si O O O O Si O O Si O O O O Si O Si O O O Si Si O O Si O O O O O O O O Hf O O Hf O O O O Hf O O Hf Hf O Hf O O O Hf O Hf O O O O O Hf O Hf O O O Hf O O Hf O O Hf Hf O O Hf O O O O Hf Hf O O O O Hf O Hf O O Hf O O O Hf O O O Hf O Hf O O Hf In O O In Ga Ga O Ga In O O In O Ga O O O Ga O In Ga O O O O O O O In O", "tags": "111000111110010001101110010110011100010110000011001010110000011100100001212122111212211222111112212121112212111121222211221111222212112222221121111111111111111111111111111111", "positions_angstrom": [[4.004, 8.36, 16.574], [2.804, 4.349, 11.116], [6.274, 7.41, 9.262], [1.159, 3.825, 6.057], [6.919, 7.622, 6.073], [6.469, 1.469, 6.294], [10.138, 4.46, 10.086], [0.931, 1.892, 12.042], [2.412, 6.703, 14.646], [8.509, 10.0, 10.888], [5.056, 8.24, 10.046], [8.874, 3.632, 6.383], [10.361, 4.846, 8.558], [8.223, 2.197, 10.534], [3.841, 4.795, 5.861], [1.033, 4.197, 7.644], [7.846, 0.888, 6.972], [7.701, 0.755, 10.175], [3.735, 9.255, 10.13], [4.77, 3.497, 5.462], [7.596, 6.282, 11.662], [0.62, 0.773, 10.817], [0.595, 5.683, 12.995], [8.081, 8.376, 6.957], [1.217, 0.791, 8.294], [0.228, 8.7, 11.96], [1.856, 8.238, 7.475], [5.462, 8.952, 16.156], [0.963, 10.229, 9.589], [8.982, 2.022, 6.676], [10.392, 9.069, 8.927], [4.874, 1.533, 12.974], [6.195, 4.977, 17.161], [2.108, 5.645, 10.46], [2.26, 1.358, 7.191], [3.602, 4.779, 7.46], [3.718, 9.927, 8.685], [9.143, 8.858, 11.857], [2.317, 4.683, 5.269], [10.108, 2.84, 12.537], [5.26, 0.324, 11.997], [7.567, 8.204, 8.516], [1.594, 2.268, 6.043], [10.159, 4.002, 5.431], [4.715, 6.122, 5.54], [6.066, 3.047, 6.345], [1.966, 2.965, 11.371], [6.172, 0.67, 10.712], [0.318, 7.854, 7.95], [0.245, 6.421, 8.724], [2.079, 9.042, 10.146], [8.157, 9.908, 6.416], [6.258, 8.226, 14.96], [4.162, 3.597, 8.403], [5.934, 9.628, 12.841], [6.815, 8.461, 13.488], [7.372, 3.883, 5.821], [3.384, 2.216, 8.004], [7.768, 0.681, 8.557], [3.17, 9.232, 7.308], [5.41, 7.195, 6.549], [3.97, 3.933, 10.001], [6.782, 6.243, 10.27], [2.042, 5.399, 13.766], [5.585, 6.609, 8.064], [2.811, 0.039, 6.415], [3.891, 10.227, 11.383], [9.612, 7.793, 6.83], [8.996, 4.578, 7.705], [4.389, 8.449, 6.617], [5.712, 3.369, 7.917], [6.677, 7.014, 12.761], [4.389, 10.408, 24.303], [9.062, 3.398, 15.908], [5.861, 10.409, 22.918], [3.423, 10.412, 20.601], [3.096, 8.666, 24.675], [8.381, 6.907, 22.723], [4.034, 2.478, 16.214], [9.033, 0.494, 15.514], [0.9, 8.711, 19.186], [8.384, 3.408, 22.724], [4.679, 0.093, 18.817], [4.389, 3.408, 24.305], [6.973, 5.161, 23.209], [9.42, 5.997, 15.648], [0.753, 1.604, 19.287], [5.856, 6.91, 22.915], [0.29, 1.658, 24.726], [0.289, 8.66, 24.728], [6.079, 1.524, 19.387], [2.175, 10.326, 18.914], [8.742, 3.402, 20.62], [7.25, 1.868, 21.014], [9.761, 6.2, 18.477], [3.136, 10.409, 22.717], [5.537, 8.657, 24.731], [1.982, 8.802, 21.004], [9.641, 3.408, 24.306], [10.2, 3.31, 19.041], [1.722, 5.163, 23.204], [9.782, 1.578, 20.792], [7.213, 5.177, 21.114], [7.267, 10.349, 19.368], [1.726, 1.66, 23.202], [0.605, 6.912, 22.913], [7.332, 8.544, 21.088], [6.976, 1.658, 23.211], [1.979, 1.601, 20.968], [9.831, 8.419, 20.464], [6.076, 8.556, 19.336], [8.609, 6.771, 20.605], [5.861, 3.41, 22.918], [4.518, 5.103, 20.808], [1.725, 8.661, 23.201], [0.61, 10.41, 22.912], [0.287, 5.16, 24.728], [5.534, 5.16, 24.731], [7.284, 6.864, 19.111], [3.494, 3.355, 20.604], [9.639, 6.909, 24.305], [8.387, 10.402, 22.725], [4.557, 1.619, 20.876], [1.395, 5.18, 17.339], [2.049, 5.027, 21.065], [8.783, 10.27, 20.595], [3.134, 3.411, 22.721], [9.644, 10.406, 24.304], [8.347, 5.161, 24.679], [8.35, 1.661, 24.68], [0.86, 5.0, 19.383], [3.094, 5.165, 24.674], [1.847, 6.887, 19.336], [2.249, 3.323, 18.996], [6.974, 8.659, 23.208], [3.129, 6.918, 22.719], [0.608, 3.411, 22.913], [3.097, 1.662, 24.674], [4.386, 6.911, 24.303], [5.537, 1.658, 24.731], [3.41, 6.902, 20.605], [10.148, 10.391, 18.976], [8.347, 8.658, 24.681], [5.988, 5.211, 19.355], [8.322, 4.956, 17.203], [8.19, 4.88, 12.217], [6.855, 1.901, 17.526], [9.855, 4.393, 14.223], [0.199, 6.493, 16.841], [2.395, 8.151, 15.747], [1.55, 4.14, 14.721], [9.045, 3.572, 11.215], [0.633, 6.818, 11.171], [4.771, 6.89, 19.088], [4.535, 8.725, 20.761], [2.17, 3.462, 16.629], [0.994, 8.115, 17.06], [5.686, 3.246, 16.878], [1.374, 1.59, 17.03], [6.402, 8.847, 17.415], [3.161, 4.89, 12.673], [8.007, 1.857, 16.004], [5.054, 0.023, 15.756], [3.292, 0.311, 17.088], [5.076, 1.578, 14.736], [9.851, 5.156, 20.853], [7.695, 3.963, 19.01], [1.357, 1.194, 13.407], [8.853, 7.287, 11.276], [8.372, 8.905, 13.294], [2.174, 9.955, 15.482], [6.491, 2.646, 15.155], [0.496, 0.622, 15.181], [5.006, 3.327, 18.951]]}, "structure_after_r2SCAN": {"cell_angstrom": [10.5, 10.5, 30.0], "elements": "O Si Si Si O O O Si O O O Si Si O Si O Si Si Si O Si O O Si O O O Si Si O O O O O Si O O Si O O Si O O O O Si O O Si O O O O Si O Si O O O Si Si O O Si O O O O O O O O Hf O O Hf O O O O Hf O O Hf Hf O Hf O O O Hf O Hf O O O O O Hf O Hf O O O Hf O O Hf O O Hf Hf O O Hf O O O O Hf Hf O O O O Hf O Hf O O Hf O O O Hf O O O Hf O Hf O O Hf In O O In Ga Ga O Ga In O O In O Ga O O O Ga O In Ga O O O O O O O In O", "tags": "111000111110010001101110010110011100010110000011001010110000011100100001212122111212211222111112212121112212111121222211221111222212112222221121111111111111111111111111111111", "positions_angstrom": [[4.669, 8.342, 16.729], [2.991, 4.365, 11.056], [6.303, 7.386, 9.247], [1.159, 3.825, 6.057], [6.919, 7.622, 6.073], [6.469, 1.469, 6.294], [10.234, 4.32, 10.044], [1.208, 1.851, 11.987], [3.126, 6.581, 14.592], [8.665, 9.894, 10.818], [5.064, 8.182, 10.046], [8.874, 3.632, 6.383], [10.361, 4.846, 8.558], [8.249, 2.03, 10.717], [3.841, 4.795, 5.861], [1.033, 4.197, 7.644], [7.846, 0.888, 6.972], [7.777, 0.628, 10.176], [3.763, 9.213, 10.115], [4.77, 3.497, 5.462], [7.764, 6.149, 11.518], [0.774, 0.746, 10.81], [1.109, 5.662, 13.062], [8.081, 8.376, 6.957], [1.217, 0.791, 8.294], [0.323, 8.673, 12.051], [1.856, 8.238, 7.475], [6.154, 8.733, 16.139], [1.003, 10.199, 9.564], [8.982, 2.022, 6.676], [10.392, 9.069, 8.927], [5.21, 1.356, 12.986], [7.168, 4.669, 17.052], [2.214, 5.636, 10.432], [2.26, 1.358, 7.191], [3.602, 4.779, 7.46], [3.718, 9.927, 8.685], [9.243, 8.771, 11.831], [2.317, 4.683, 5.269], [10.376, 2.772, 12.501], [5.35, 0.112, 11.991], [7.567, 8.204, 8.516], [1.594, 2.268, 6.043], [10.159, 4.002, 5.431], [4.715, 6.122, 5.54], [6.066, 3.047, 6.345], [2.174, 2.975, 11.317], [6.266, 0.37, 10.692], [0.318, 7.854, 7.95], [0.245, 6.421, 8.724], [2.103, 8.967, 10.134], [8.157, 9.908, 6.416], [6.481, 7.832, 14.859], [4.162, 3.597, 8.403], [5.851, 9.321, 12.824], [6.876, 8.222, 13.371], [7.372, 3.883, 5.821], [3.384, 2.216, 8.004], [7.768, 0.681, 8.557], [3.17, 9.232, 7.308], [5.41, 7.195, 6.549], [4.129, 3.954, 9.967], [6.933, 6.202, 10.141], [2.617, 5.343, 13.7], [5.585, 6.609, 8.064], [2.811, 0.039, 6.415], [3.916, 10.192, 11.371], [9.612, 7.793, 6.83], [8.996, 4.578, 7.705], [4.389, 8.449, 6.617], [5.712, 3.369, 7.917], [6.786, 6.829, 12.589], [5.487, 10.088, 24.136], [9.922, 3.016, 15.829], [6.959, 10.09, 22.751], [4.477, 10.134, 20.431], [4.194, 8.346, 24.508], [9.479, 6.588, 22.557], [4.876, 2.28, 16.096], [9.798, 0.124, 15.352], [1.896, 8.439, 19.078], [9.483, 3.089, 22.558], [5.648, -0.121, 18.66], [5.487, 3.089, 24.139], [8.071, 4.842, 23.042], [10.238, 5.684, 15.658], [1.752, 1.331, 19.16], [6.954, 6.59, 22.749], [1.388, 1.338, 24.559], [1.388, 8.34, 24.561], [7.096, 1.23, 19.229], [3.142, 10.082, 18.783], [9.79, 3.092, 20.482], [8.348, 1.473, 20.847], [10.74, 5.925, 18.441], [4.234, 10.09, 22.55], [6.635, 8.338, 24.564], [3.057, 8.496, 20.841], [10.739, 3.089, 24.139], [11.19, 3.04, 18.881], [2.821, 4.843, 23.037], [10.853, 1.297, 20.668], [8.281, 4.869, 20.94], [8.261, 10.036, 19.158], [2.824, 1.341, 23.036], [1.703, 6.592, 22.746], [8.385, 8.238, 20.903], [8.074, 1.339, 23.044], [3.05, 1.322, 20.806], [10.862, 8.144, 20.342], [7.11, 8.229, 19.161], [9.663, 6.474, 20.427], [6.959, 3.09, 22.752], [5.557, 4.801, 20.675], [2.823, 8.342, 23.034], [1.708, 10.091, 22.745], [1.386, 4.84, 24.562], [6.632, 4.84, 24.565], [8.297, 6.539, 18.936], [4.52, 3.051, 20.43], [10.737, 6.59, 24.138], [9.485, 10.083, 22.558], [5.628, 1.334, 20.75], [2.299, 4.956, 17.191], [3.106, 4.732, 20.895], [9.766, 10.009, 20.423], [4.232, 3.092, 22.555], [10.742, 10.087, 24.138], [9.445, 4.842, 24.512], [9.448, 1.342, 24.513], [1.876, 4.726, 19.254], [4.192, 4.845, 24.508], [2.861, 6.61, 19.173], [3.23, 3.047, 18.821], [8.072, 8.34, 23.042], [4.227, 6.599, 22.552], [1.706, 3.092, 22.746], [4.195, 1.342, 24.507], [5.484, 6.591, 24.137], [6.636, 1.339, 24.564], [4.437, 6.614, 20.434], [11.131, 10.12, 18.843], [9.445, 8.339, 24.515], [6.988, 4.9, 19.232], [9.286, 4.557, 17.177], [8.32, 4.762, 12.067], [7.698, 1.588, 17.314], [10.58, 4.122, 14.197], [1.062, 6.261, 16.761], [3.182, 8.016, 15.68], [2.245, 4.008, 14.599], [9.186, 3.419, 11.202], [0.852, 6.845, 11.257], [5.78, 6.568, 18.922], [5.592, 8.436, 20.564], [2.996, 3.229, 16.436], [1.802, 7.911, 16.97], [6.558, 2.983, 16.75], [2.234, 1.347, 16.88], [7.28, 8.534, 17.211], [3.61, 4.892, 12.495], [8.8, 1.516, 15.796], [5.889, -0.191, 15.668], [4.129, 0.116, 16.951], [5.842, 1.365, 14.631], [10.897, 4.843, 20.731], [8.632, 3.519, 18.896], [1.768, 1.206, 13.32], [9.041, 7.186, 11.246], [8.373, 8.823, 13.199], [2.996, 9.782, 15.257], [7.32, 2.365, 14.948], [1.257, 0.358, 15.104], [5.968, 3.031, 18.802]]}, "run_times": ["melt and quench of 2 cells with the learned potential PET-MAD, 64 runs (174 atoms): 2,272 to 5,808 s each on 4 vCPUs (AMD EPYC, Intel Xeon).", "r²SCAN relaxation, 127 runs (174 atoms): 98 to 1,355 s each on 16 vCPUs (AMD EPYC, Intel Xeon).", "HSE06 single point, 4 runs (174 atoms): 565 to 763 s each on 16 vCPUs (AMD EPYC)."]}